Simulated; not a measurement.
{"formula": "Li4La3Ge4", "space_group": "Immm", "property": "optical response and colour of a metal", "method": {"name": "r²SCAN", "program": "dft", "known_error": "In our tests on 21 metals, its reflectance near 633 nm missed the measured one by 4 percentage points in the median, but by 19 to 28 in copper, TiN and AuAl₂, and in an earlier test by 38 in VN."}, "notes": ["The spectrum is that of independent particles, without local fields or spin–orbit coupling. The free electrons' damping isn't calculated, but taken as 0.1 eV. The transitions between bands are smeared by 0.1 eV, and their lifetimes, which would smooth peaks and dips, are left out.", "A reflectance is a flat surface's at normal incidence, and the colour is that of its mirror reflection in daylight. They and ε are means over polarisations. The film is free-standing and has that mean ε, and the sunlight is AM1.5G. The sphere is far smaller than the wavelength, and a value for a range is a mean over photon energy.", "r²SCAN misplaces the f levels of La, so the transitions from or to them are unreliable.", "The lowest plasmon is taken as the first energy at which ε₁ rises through zero with an ε₂ under 2, or under 5 if that zero is sharp. The strongest peak of energy loss can lie far higher. Over 8 eV ε₁ often grazes zero, so the plasmon can be many eV wide, and another zero could have counted. Its energy hasn't been tested against measurement."], "structure": {"cell": {"a": 4.52, "b": 6.971, "c": 15.028}, "sites": [["Li", "8l", 0, 0.3101, 0.3291], ["La", "2a", 0, 0, 0], ["La", "4j", 0.5, 0, 0.3668], ["Ge", "4h", 0, 0.1802, 0.5], ["Ge", "4i", 0, 0, 0.2129]], "relaxed_in": "r²SCAN", "starting_structure": "a measured one from the Crystallography Open Database"}, "values": {"unscreened_plasma_energy_of_free_electrons_eV": 2.44, "least_unscreened_plasma_energy_over_polarisations_eV": 1.78, "polarisation_of_plasmon_and_onset": "along a", "lowest_plasmon_eV": 13.54, "interband_onset_eV": null, "reflectance_percent": {"450 nm": 49, "550 nm": 43, "633 nm": 43, "650 nm": 43}, "permittivity_at_633_nm": {"ε1": 8.7, "ε2": 15}, "interband_ε2": {"0.5 eV": 20, "0.75 eV": 15, "1 eV": 12, "1.25 eV": 12, "1.5 eV": 13, "2 eV": 14, "3 eV": 15, "5 eV": 9.3}, "colour_CIELAB": {"L*": 72, "a*": 2, "b*": -5, "C*": 5}, "sunlight_absorbed_by_an_opaque_piece_percent": 56, "daylight_through_a_10_nm_film_percent": 29, "width_of_hyperbolic_range_eV": 0.0, "absorption_of_a_small_sphere_in_water_um2_per_um3": {"400 to 700 nm": 12, "700 to 1350 nm": 5.6}, "mean_interband_ε2_from_800_to_2500_nm": 14}, "ground_state": {"method": "r²SCAN", "program": "dft", "energy_above_hull_meV_per_atom": 0, "magnetic_order": "none"}, "notes_on_the_results": {"notes": ["The free electrons' plasma energy is 2.44 eV (3.1 along a, 1.8 along b and 2.3 along c). The plasmon is given for light polarised along a, where the crystal conducts best. That polarisation's ε₁ first rises through zero at 0.87 eV, but with an ε₂ of 11 that is too damped to count as a plasmon. The lowest zero that is sharp, or has little loss, is the plasmon at 13.54 eV.", "Up to 8 eV, the mean ε₂ of the transitions between bands has a local peak of 18 at 2.7 eV. For light polarised along a, the ε₂ of the transitions between bands is already over 1 at 0.3 eV, the lowest energy that is looked at, so no onset is given. A clear window, in which it stays under 1 just above the plasmon, is looked for only where the plasmon lies under 5 eV.", "At 633 nm, depending on the polarisation, it reflects 41% along a, 41% along b and 47% along c, a contrast of 7 points by the unrounded values.", "The absorption of a small sphere of it in water has no strong, clear peak between 0.5 and 5 eV, but rises to 56 μm² per μm³ by 5 eV. The sphere's plasmon needs ε₁ near −3.5 and a small ε₂.", "From 2.97 eV to 4.64 eV, ε₁ is negative for one polarisation and positive for another, and that is the widest of several such stretches. But to count as hyperbolic it has to be larger in size than ε₂ in both, and no such range is 0.05 eV wide. Within that stretch it comes nearest at 4.31 eV, where ε is 3.0 + 10i along a, −2.7 + 9.3i along b and 0.81 + 10i along c."]}, "run_times": {"this_property": ["r²SCAN single point with independent-particle optics (11 atoms, 320 k-points, 104 empty bands): 33 min on 4 vCPUs (AMD EPYC)."]}}